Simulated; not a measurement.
{"formula": "PdPb2", "space_group": "I4/mcm", "property": "electric field gradients and quadrupole couplings", "method": {"name": "r²SCAN", "program": "our DFT code", "known_error": "In our tests on 74 crystals, 83 quadrupole couplings of various elements lay typically 10% from the measured ones, and within 25% four times in five, though small ones can be far off."}, "notes": ["The gradients are for atoms at rest. Vzz is the tensor's principal value of largest size. A coupling is the size of eQVzz/h, for the isotope's tabulated quadrupole moment Q (Stone, IAEA, INDC(NDS)-0833, 2021).", "Spin–orbit coupling is left out, which can move the gradients at and beside Pb. In our tests it moved some heavy elements' by next to nothing, and Bi's in Bi₂Se₃ by over half.", "The gradient at Pd is what is left of large parts that cancel. In our repeats of gradients over 0.3 × 10²¹ V/m² that passed our other checks, our DFT code's and VASP's sizes differed by over a quarter at 3 of 36 sites of Pd and 12 of 55 of Pt.", "We haven't compared a gradient at Pb with measurement, so the known error doesn't cover it."], "caution": "Some of these results are doubtful; see the notes after them.", "values": {"sites": {"Pd": {"Vzz_1e21_V_per_m2": -4.54, "asymmetry": 0.0, "Vzz_axis": "along c (towards a neighbouring Pd)", "isotope": "105Pd", "quadrupole_coupling_size_MHz": 72.4, "highest_NQR_line_MHz": 21.7}, "Pb": {"Vzz_1e21_V_per_m2": -11.1, "asymmetry": 1.0}}}, "structure": {"cell": {"a": 6.928, "c": 5.908}, "sites": [["Pd", "4a", 0, 0, 0.25], ["Pb", "8h", 0.1637, 0.6637, 0]], "relaxed_in": "r²SCAN", "starting_structure": "a measured one from the Crystallography Open Database"}, "ground_state": {"method": "r²SCAN", "program": "our DFT code", "energy_above_hull_meV_per_atom": 0, "magnetic_order": "none"}, "notes_on_the_results": {"notes": ["By Löwdin's projections, Pd's d orbitals hold 9.40 electrons, and dxy + dx²−y² − (dxz + dyz)/2 − dz² is −0.03, with z along the axis of Vzz. These counts move charge from anions to cations, so they compare only between sites with like neighbours, and to about 0.03 electron. A positive imbalance makes Vzz more positive, but uneven p orbitals, which aren't counted, often outweigh it.", "At Pb, a coarser mesh of k-points may change the gradient by up to a quarter, or by 0.04 × 10²¹ V/m² where it is small.", "Where the asymmetry is near 1, Vzz's sign and axis say little."]}, "run_times": {"this_property": ["Our DFT code, r²SCAN single point with electric field gradients (6 atoms, 14×14×14 k-mesh): 9 s on 16 vCPUs (AMD EPYC).", "Our DFT code, r²SCAN single point with electric field gradients (6 atoms, 11×11×11 k-mesh): 20 s on 4 vCPUs (AMD EPYC).", "Our DFT code, r²SCAN single point (6 atoms, 9×9×9 k-mesh): 11 s on 4 vCPUs (AMD EPYC).", "Together these used 4.5 vCPU-minutes."]}}